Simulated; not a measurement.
{"formula": "MgCr2HfS6", "space_group": "R3", "property": "Bader charges", "method": {"name": "r²SCAN, with Bader's analysis of the density", "program": "our DFT code", "known_error": "In our tests on over 100 crystals, our DFT code's and VASP's mean charges of an element differed by 0.01 e in the median, and by about 0.3 e at most, in perchlorates, where our DFT code's match a calculation with all the electrons."}, "notes": ["A Bader charge is not an oxidation state: in a salt it's usually smaller, and in an alloy it also counts how the atoms share the space.", "Our own script averages the atoms' charges, and gives any maximum of the density on a bond between two like atoms of a non-metal or metalloid to those atoms.", "The values leave out spin–orbit coupling.", "The remaining notes are on the crystal's structure and ground state.", "r²SCAN can choose the wrong magnetic order, or give one to a crystal that really has none."], "caution": "The crystal's structure or ground state is in some doubt; see the notes after the results.", "structure": {"cell": {"a": 6.219, "c": 16.893}, "sites": [["Mg", "3a", 0, 0, 0], ["Cr", "3a", 0, 0, 0.1939], ["Cr", "3a", 0, 0, 0.6942], ["Hf", "3a", 0, 0, 0.5038], ["S", "9b", 0.0306, 0.3469, 0.7689], ["S", "9b", 0.0358, 0.6895, 0.2691]], "relaxed_in": "r²SCAN", "starting_structure": "a calculated one from the Alexandria database"}, "values": {"mean_charges_e": {"Mg": 1.7, "Cr": 1.43, "Hf": 2.28, "S": -1.14}, "mean_basin_volumes_Å3": {"Mg": 5.6, "Cr": 10.0, "Hf": 12.2, "S": 25.2}}, "ground_state": {"method": "r²SCAN", "program": "our DFT code", "energy_above_hull_meV_per_atom": 91, "magnetic_order": "ferromagnetic"}, "notes_on_the_results": {"notes": ["The remaining notes are on the crystal's structure and ground state.", "Without a U, the gap in r²SCAN of a compound with moments on an open d shell can be several times too narrow."]}, "run_times": {"this_property": ["Our DFT code, r²SCAN single point with Bader charges (10 atoms, 256 k-points, spin-polarised): 27 s on 16 vCPUs (AMD EPYC)."]}}